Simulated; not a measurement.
{"stack_from_the_bottom_up": "Cu(111) | 1 atomic plane of W(110) | Cu(111)", "subject": "The electrical resistance and the adhesion of a thin crystalline layer between two conductors, as at the floor of a via in a chip's wiring.", "series": ["Conductors on both sides of 1 atomic plane of W(110) (what changes is the conductor, and with it the match of the lattices)", "Films of W(110) between two crystals of Cu(111) (what changes is the film's thickness)"], "method": {"structure": "Plane-wave PAW r²SCAN in our DFT code, at 0 K, with a smooth cutoff centred on 450 eV and no spin–orbit coupling. The slab has 97 atoms and 50 Å², with vacuum beyond it and a dipole correction. Its crystals share one plane lattice, at which each bulk was relaxed along the normal. Each lead's outer planes keep that bulk's spacing, and the upper ones move as one block. The rest was relaxed with 16 k-points in the plane and 0.2 eV of Gaussian smearing, without spin.", "search": "The learned potentials PET-MAD-XS and PET-MAD proposed forms, in 360 relaxations and short anneals. Those varied each crystal's translation and twin, and the number of each lead's atoms at its face (by whole formula units), which come from or go to its bulk. 2 of 2 independent searches ended within 0.01 J/m² of PET-MAD's lowest. r²SCAN relaxed 5 forms, and the lowest that kept both leads' crystals whole is given. The faces, their terminations and orientation, and the repeat were chosen, and not searched. The interfaces were kept sharp, so mixing and reaction weren't tried.", "resistance": "Landauer transmission at zero bias between two semi-infinite perfect crystals, from plane-wave PAW DFT in our DFT code, in r²SCAN, PBEsol and LAK (the meta-GGA of Lebeda, Aschebrock and Kümmel), all on one structure. The junction's potential comes from a slab of 187 atoms, with about 15 Å or more of each crystal, k-points that span 38 Å or more, a Gaussian smearing of 0.1 eV and no search for lower electronic states. Each crystal's potential comes from a bulk run of its own. The plane waves fade out smoothly around 450 eV in r²SCAN, 360 eV in PBEsol and 570 eV in LAK. The conductance per area, G, is averaged over the electrons' energies at 300 K, with the atoms at rest, and is summed over 90 inequivalent k-points in r²SCAN, on a fixed mesh of 22×8. With G₁ and G₂ the perfect crystals' ballistic conductances, the specific resistance is 1/G − (1/G₁ + 1/G₂)/2, a formula that takes the arriving electrons' directions to be randomised. 1 fΩ m² is 10⁻¹⁵ Ω m².", "adhesion": "The work of adhesion parts two materials. A bare lead is left with a perfect, pure face, for which any atoms come from or go to its bulk, and a film stays on its other side. The stack has the same layers from both ends, so only its upper side was parted. Each half keeps the stack's plane lattice, and was shaken and relaxed by r²SCAN, with no search for reconstructions. The energies are single points with 36 k-points and 0.15 eV of smearing, extrapolated to none, each with a search for lower electronic states, which tries other magnetic orders in r²SCAN only. PBEsol and RPBE use r²SCAN's structures, scaled evenly to their own mean volume of the two leads."}, "checks_and_errors": {"resistance": "This method missed its lab check. On sharp joins of 27 pairs of elemental metals, the main method differed from the resistances measured in cold, mostly sputtered multilayers by a factor of 1.8 on average, with 16 too high, and several off by over threefold. A magnet counted by a quarter of the sum of its two spins' resistances. Without the 4 pairs that mix most in those samples the mean factor was 1.6. Where two pairs' measurements differ by over 75%, it ordered them rightly 83% of the time. Through a layer of h-BN it was many orders of magnitude under the one measurement, whose transferred sheet may not have been in clean contact. We found no usable measurement for a conducting liner, a residue or a compound's join. As a second code, SIESTA with TBtrans repeated 88 of our smaller junctions in PBEsol, on the same structures and by the same formula. Of those, 53 had a liner or residue, and 81 were drawn at random. It gave no result on 2 more. It hadn't finished 2 more. Our DFT code's whole resistance differed from SIESTA's by a median 1.9%, and by at most 17%.", "adhesion": "Works of adhesion missed our lab check, on 12 similar pairs, nearly all with Cu. Clean cells at 0 K differed from the measurements, most of which were made hot, by 99% of their size on average (10 too high).", "our_tests_of_these_stacks": "In 12 stacks, longer leads with refined k-points moved the resistance by under 4%, but by 9% through graphene. In eight, denser k-points moved the work by under 1%. Relaxing 4 Å more of each lead moved the work by up to 3%, and the resistance by up to 4% in six joins and by 5, 9 and 21% through three crystalline films. In 11 such stacks drawn at random, a search of twice the effort from another seed found a form over 0.01 J/m² lower once, by 0.08 J/m². The match matters more: Mo(001) | TiN(001) | Mo(001) had about three times the resistance and twice the adhesion with Mo[100] along TiN[110], atom for atom, as with their cube axes aligned, at 8:9 cells.", "limits": "The film has no vacancies or grain boundaries, and its atoms are at rest, so it lacks a real film's own resistivity, and its resistance needn't rise with its thickness. A real liner is often amorphous, off its formula or oxidised. A small repeat has no widely spaced misfit dislocations, and fixes the crystals' orientation and strain."}, "layers_in_r²SCAN": {"lower Cu": {"crystal": "fcc", "surface_cells": 9, "principal_strains_in_the_plane_percent": [0.8, -0.8], "strain_along_the_normal_percent": 0.0}, "W": {"crystal": "bcc", "surface_cells": 7, "principal_strains_in_the_plane_percent": [1.7, -1.5], "height_from_its_lowest_atom_to_its_highest_A": 0.03, "mean_and_largest_distance_of_an_atom_from_its_crystal's_site_A": [0.08, 0.12], "least_angle_between_its_closest_rows_and_those_of_the_crystal_below_deg": 7}, "upper Cu": {"crystal": "fcc", "surface_cells": 9, "principal_strains_in_the_plane_percent": [0.8, -0.8], "strain_along_the_normal_percent": 0.0, "least_angle_between_its_closest_rows_and_those_of_the_crystal_below_deg": 7, "orientation": "the lower lead's"}, "atoms_added_to_the_lower_and_the_upper_lead's_perfect_face": [0, 0]}, "resistance": {"by_method": {"r²SCAN": {"specific_resistance_fOhm_m2": 0.764, "conductance_per_fOhm_m2": 0.6018, "perfect_crystal's_ballistic_conductance_per_fOhm_m2": 1.11, "percent_of_channels_reflected": 46.0, "change_in_the_resistance_on_every_other_k_point_percent": 2.5}, "PBEsol": {"specific_resistance_fOhm_m2": 0.736, "conductance_per_fOhm_m2": 0.6117, "perfect_crystal's_ballistic_conductance_per_fOhm_m2": 1.11, "percent_of_channels_reflected": 45.0, "change_in_the_resistance_on_every_other_k_point_percent": 0.4}, "LAK": {"specific_resistance_fOhm_m2": 0.842, "conductance_per_fOhm_m2": 0.5748, "perfect_crystal's_ballistic_conductance_per_fOhm_m2": 1.11, "percent_of_channels_reflected": 48.4, "change_in_the_resistance_on_every_other_k_point_percent": 1.6}}, "range_across_methods_as_percent_of_their_mean": 13.6, "what_it_adds_to_a_via_of_10_by_10_nm_in_r²SCAN_ohm": 7.64}, "adhesion": {"W | upper Cu": {"work_of_adhesion_J_m2": {"r²SCAN": 4.16, "PBEsol": 4.33, "RPBE": 3.4}, "work_functions_of_the_parted_faces_in_r²SCAN_eV": {"lower half": 5.64, "upper half": 4.84}}}, "bonds_and_charges_in_r²SCAN": {"lower Cu | W": {"spacing_of_the_two_first_layers_A": 2.22, "their_ranges_of_heights_A": [0.14, 0.03], "pairs_of_the_two_materials": {"Cu-W": {"shortest_A": 2.6, "within_3.32_A": {"per_nm2": 48.2, "mean_A": 2.75}}}, "atoms_at_the_interface": {"lower Cu": {"Cu": {"atoms": 9, "mean_bader_charge_e": -0.1}}, "W": {"W": {"atoms": 7, "mean_bader_charge_e": 0.28}}}}, "W | upper Cu": {"spacing_of_the_two_first_layers_A": 2.22, "their_ranges_of_heights_A": [0.03, 0.14], "pairs_of_the_two_materials": {"W-Cu": {"shortest_A": 2.6, "within_3.32_A": {"per_nm2": 48.2, "mean_A": 2.75}}}, "atoms_at_the_interface": {"W": {"W": {"atoms": 7, "mean_bader_charge_e": 0.28}}, "upper Cu": {"Cu": {"atoms": 9, "mean_bader_charge_e": -0.1}}}}, "the leads' deeper relaxed planes": {"lower Cu": {"Cu": {"atoms": 18, "mean_bader_charge_e": 0.0}}, "upper Cu": {"Cu": {"atoms": 18, "mean_bader_charge_e": 0.0}}}, "net_bader_charge_e_per_nm2": {"lower Cu": -2.0, "W": 4.0, "upper Cu": -2.0}}, "structure": {"about": "The relaxed slab. Its first 18 atoms and its next 18 are perfect crystal, which the lower and the upper lead continue.", "cell_A": [[4.4134, 0.0, 0.0], [-2.2067, 11.2823, 0.0], [0.0, 0.0, 34.0]], "atoms_A": [["Cu", 1.394, 5.014, 8.565], ["Cu", 1.394, 7.522, 8.565], ["Cu", 1.394, 10.029, 8.565], ["Cu", 3.601, 1.254, 8.565], ["Cu", 3.601, 3.761, 8.565], ["Cu", -0.812, 6.268, 8.565], ["Cu", -0.812, 8.775, 8.565], ["Cu", 1.394, 0.0, 8.565], ["Cu", 1.394, 2.507, 8.565], ["Cu", 0.64, 6.268, 6.5], ["Cu", 0.64, 8.775, 6.5], ["Cu", 2.846, 0.0, 6.5], ["Cu", 2.846, 2.507, 6.5], ["Cu", 2.846, 5.014, 6.5], ["Cu", 2.846, 7.522, 6.5], ["Cu", -1.567, 10.029, 6.5], ["Cu", 0.64, 1.254, 6.5], ["Cu", 0.64, 3.761, 6.5], ["Cu", -0.768, 6.249, 25.426], ["Cu", -0.768, 8.756, 25.426], ["Cu", -0.768, 11.263, 25.426], ["Cu", 1.439, 2.488, 25.426], ["Cu", 1.439, 4.995, 25.426], ["Cu", 1.439, 7.502, 25.426], ["Cu", 1.439, 10.009, 25.426], ["Cu", 3.646, 1.234, 25.426], ["Cu", 3.646, 3.742, 25.426], ["Cu", -0.013, 4.995, 27.491], ["Cu", -0.013, 7.502, 27.491], ["Cu", -0.013, 10.009, 27.491], ["Cu", 2.194, 1.234, 27.491], ["Cu", 2.194, 3.742, 27.491], ["Cu", 2.194, 6.249, 27.491], ["Cu", 2.194, 8.756, 27.491], ["Cu", 2.194, 11.263, 27.491], ["Cu", -0.013, 2.488, 27.491], ["Cu", 3.428, 1.255, 14.817], ["Cu", 3.473, 3.786, 14.777], ["Cu", -0.652, 6.265, 14.745], ["Cu", -0.596, 8.806, 14.789], ["Cu", 1.347, 0.012, 14.731], ["Cu", 1.186, 2.527, 14.848], ["Cu", 1.409, 5.021, 14.71], ["Cu", 1.637, 7.527, 14.816], ["Cu", 1.497, 10.054, 14.719], ["Cu", 2.816, 2.517, 12.72], ["Cu", 2.894, 5.041, 12.672], ["Cu", -1.463, 7.537, 12.687], ["Cu", -1.492, 10.018, 12.666], ["Cu", 0.62, 1.262, 12.709], ["Cu", 0.635, 3.775, 12.696], ["Cu", 0.727, 6.297, 12.668], ["Cu", 0.74, 8.772, 12.679], ["Cu", 2.872, -0.002, 12.681], ["Cu", 2.131, 3.769, 10.629], ["Cu", 2.151, 6.281, 10.61], ["Cu", 2.153, 8.779, 10.61], ["Cu", 4.347, 0.007, 10.622], ["Cu", -0.084, 2.515, 10.635], ["Cu", -0.064, 5.026, 10.616], ["Cu", -0.054, 7.531, 10.611], ["Cu", -0.056, 10.032, 10.611], ["Cu", 2.128, 1.263, 10.634], ["W", 0.408, 0.985, 17.006], ["W", 0.318, 10.659, 16.996], ["W", 2.432, 9.05, 16.986], ["W", 0.199, 7.432, 16.979], ["W", 2.464, 5.819, 16.981], ["W", 0.364, 4.216, 17.009], ["W", 2.635, 2.604, 17.013], ["Cu", 1.476, 9.995, 19.265], ["Cu", 3.425, 1.204, 19.197], ["Cu", 3.496, 3.743, 19.252], ["Cu", -0.63, 6.222, 19.207], ["Cu", -0.601, 8.754, 19.181], ["Cu", -0.88, 11.237, 19.27], ["Cu", 1.2, 2.485, 19.178], ["Cu", 1.437, 4.987, 19.279], ["Cu", 1.65, 7.483, 19.142], ["Cu", 2.212, 8.747, 21.284], ["Cu", 4.323, -0.009, 21.325], ["Cu", -0.115, 2.471, 21.305], ["Cu", -0.056, 4.969, 21.318], ["Cu", 0.018, 7.492, 21.271], ["Cu", -0.042, 10.012, 21.312], ["Cu", 2.093, 1.236, 21.31], ["Cu", 2.109, 3.712, 21.324], ["Cu", 2.202, 6.235, 21.294], ["Cu", 2.917, 7.494, 23.356], ["Cu", -1.514, 10.003, 23.37], ["Cu", 0.68, 1.23, 23.381], ["Cu", 0.683, 3.728, 23.381], ["Cu", 0.704, 6.24, 23.361], ["Cu", 0.705, 8.746, 23.358], ["Cu", 0.682, 11.26, 23.38], ["Cu", 2.888, 2.478, 23.38], ["Cu", 2.899, 4.983, 23.374]]}, "run_times": ["r²SCAN relaxation of a bulk crystal, in our DFT code, 2 runs (1 atoms): 5 s each on 8 vCPUs (AMD EPYC).", "r²SCAN relaxation of the bulk crystals on their common plane lattice, in our DFT code (1 atoms): 73 s on 16 vCPUs (Intel Xeon).", "search for the stack's forms with the learned potentials PET-MAD-XS and PET-MAD, 2 runs (97 atoms): 412 to 421 s each on 16 vCPUs (AMD EPYC).", "r²SCAN relaxation of the stack, in our DFT code, 5 runs (95 to 97 atoms): 142 to 2,135 s each on 16 vCPUs (AMD EPYC, AMD EPYC 9755, Intel Xeon, Intel Xeon Platinum 8488C).", "r²SCAN single point of a strained bulk crystal, in our DFT code (1 atoms): 26 s on 16 vCPUs (AMD EPYC).", "r²SCAN single point, in our DFT code, 3 runs (45 to 97 atoms): 755 to 3,084 s each on 16 vCPUs (Intel Xeon, Intel Xeon 6975P-C, Intel Xeon Platinum 8488C).", "r²SCAN relaxation of one of the parted halves, in our DFT code, 2 runs (45 to 52 atoms): 122 to 136 s each on 16 vCPUs (AMD EPYC).", "PBEsol relaxation of a bulk crystal, in our DFT code (1 atoms): 5 s on 8 vCPUs (AMD EPYC).", "PBEsol single point, in our DFT code, 3 runs (45 to 97 atoms): 287 to 569 s each on 16 vCPUs (AMD EPYC, Intel Xeon 6975P-C).", "RPBE relaxation of a bulk crystal, in our DFT code (1 atoms): 5 s on 8 vCPUs (AMD EPYC).", "RPBE single point, in our DFT code, 3 runs (45 to 97 atoms): 236 to 1,876 s each on 16 vCPUs (AMD EPYC, Intel Xeon, Intel Xeon 6975P-C).", "r²SCAN transmission in our DFT code (187 atoms): 85 s on one H100.", "PBEsol transmission in our DFT code (187 atoms): 73 s on one H100.", "LAK transmission in our DFT code (187 atoms): 93 s on one H100."]}